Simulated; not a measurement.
{"formula": "BaFeSi", "space_group": "Cmcm", "property": "one free layer's structure and bands, and the energy to peel it off the crystal", "method": {"name": "r²SCAN+rVV10", "program": "dft", "known_error": "Layers with moments or a Hubbard U are all but untested against measurement, and in our tests of r²SCAN+rVV10 on others its exfoliation energies lay within the wide scatter of measurements for three crystals and 35% under the one measurement for a fourth, and of gapless layers only graphene has been compared, whose work function it put 0.3 eV too low."}, "notes": ["The layer's values leave out spin–orbit coupling.", "The free layer keeps the order of spins that it has within the crystal, and no other was tried.", "r²SCAN can give a metal moments that the real one lacks, so the layer's may be false, and so may the bands that it has with them.", "The layer was relaxed with about 14 Å of vacuum between its images, keeping its symmetry, and wasn't tested for distortions or unstable vibrations. Its cell is converged to about 0.3% by its stress, with any steps made between relaxations in fixed cells.", "The space group and the ground state are the bulk crystal's, as are the sizes of the errors in the later notes, though their warnings about the method hold for the layer too.", "The remaining notes are on the crystal's structure and ground state.", "r²SCAN puts the magnetic metals Cr, Fe and Co too low in energy beside many of their compounds, so one that has been made can seem unstable, most of all where that element is among its competing phases.", "r²SCAN+rVV10 can give a metal moments that are too large, or that the real one lacks, and can choose the wrong order."], "caution": "Some of these results are doubtful; see the notes after them.", "values": {"exfoliation_energy_meV_per_Å2": 37.4, "exfoliation_energy_meV_per_atom": 107, "exfoliation_energy_from_a_better_stacking_meV_per_Å2": 40.9, "layer_band_gap_eV": 0.0, "layer_states_at_fermi_level_per_eV_per_atom": 0.68, "layer_work_function_eV": 2.68, "layer_magnetic_order": "antiferromagnetic", "layer_thickness_between_outermost_nuclei_Å": 5.43, "layer_strain_when_freed_percent": {"least": 0.1, "greatest": 0.3}, "layer_spacing_in_the_crystal_Å": 9.85, "shortest_contact_between_layers_Å": 4.76}, "structure": {"free_layer": {"layer_group_in_its_standard_setting": "pmmn", "cell": {"a": 4.087, "b": 4.207, "gamma": 90.0}, "columns": ["element", "x", "y", "height_Å", "moment_within_its_sphere_μB"], "atoms": [["Ba", 0.25, 0.25, -2.716, -0.06], ["Ba", 0.75, 0.75, 2.716, 0.06], ["Fe", 0.75, 0.25, -0.082, 2.36], ["Fe", 0.25, 0.75, 0.082, -2.36], ["Si", 0.75, 0.75, -1.136, 0.01], ["Si", 0.25, 0.25, 1.136, -0.01]], "relaxed_in": "r²SCAN+rVV10"}, "bulk_crystal": {"cell": {"a": 4.196, "b": 19.706, "c": 4.084}, "sites": [["Ba", "4c", 0, 0.1091, 0.25], ["Fe", "4c", 0, 0.7549, 0.25], ["Si", "4c", 0, 0.3054, 0.25]], "relaxed_in": "r²SCAN+rVV10", "starting_structure": "a calculated one from the Alexandria database"}}, "ground_state": {"method": "r²SCAN+rVV10", "program": "dft", "energy_above_hull_meV_per_atom": 153, "magnetic_order": "antiferromagnetic"}, "notes_on_the_results": {"notes": ["Those differ slightly, which adds to the error of any difference between the runs, and can by itself fail a check.", "By an estimate from runs of rigid layers, the crystal would gain 3.4 meV/Å² by sliding its layers to another stacking.", "The shortest contact between the crystal's layers is Ba–Ba, which may be partly a chemical bond, unlike those in the van der Waals crystals of our tests."]}, "run_times": {"this_property": ["r²SCAN+rVV10 single point, 15 runs (12 atoms, 728 k-points, spin-polarised): 38 s to 5.4 min each on 16 vCPUs (AMD EPYC), summing to 36 min.", "r²SCAN+rVV10 single point, 2 runs (6 atoms, 182 k-points, spin-polarised, cell with vacuum): 57 to 66 s each on 16 vCPUs (AMD EPYC).", "r²SCAN+rVV10 relaxation in a fixed cell, 4 runs (6 atoms, 182 k-points, spin-polarised, cell with vacuum): from 97 s (4 steps) to 2.4 min (5 steps) on 16 vCPUs (AMD EPYC), summing to 7.8 min.", "r²SCAN+rVV10 single point with band energies (6 atoms, 182 k-points, bands at 156 k-points, spin-polarised, cell with vacuum): 86 s on 16 vCPUs (AMD EPYC).", "Together these used 13 vCPU-hours."]}}